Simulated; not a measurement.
{"formula": "IrAgZn2", "space_group": "Fm-3m", "property": "orbital make-up of the electronic states", "method": {"name": "r²SCAN, with Löwdin's projections of the states", "program": "our DFT code", "known_error": "In our tests on 61 crystals, our DFT code and VASP agreed within 0.05 eV on a centre and 1 point on a share nine times in ten, but another choice of orbitals often changes a share by 10 to 60% of itself, and typically moves a centre by 0.1 eV, or by 0.3 for an early metal's d and 0.7 for a metal's p."}, "notes": ["Our DFT code projects the states on free atoms' orbitals, made orthogonal by Löwdin's method, and our own script averages over energy, so counts and shares are approximate.", "A shell's centre is the mean energy of the middle 80% of its filled states, over all its element's atoms, and its marks are the means around their 10% and 90% points. Its count includes its share of the bonds, so a formally empty shell has one too.", "In our tests against measurement (in arXiv:1505.05245 and arXiv:2007.11150), r²SCAN put the d states of Zn and Cd 1.6 to 3.2 eV too high.", "Energies are from the Fermi level, and states are counted down to −12 eV, or −17 for Zn 3d. A shell may have gaps between its marks, so its centre is a mean and needn't be a level. Weight in a distant band can pull a mark far out, and the centre too.", "Densities of states are of both spins, and are converged to about 5%, except beside narrow peaks and in dips. Those at the Fermi level are averaged over about 0.1 eV, so beside a steep edge they take in its tail.", "These states are calculated without spin–orbit coupling, which would split Ir 5d."], "caution": "Some of these results are doubtful; see the notes after them.", "values": {"filled_shells": {"Ir 5d": {"electrons_per_atom": 8.6, "centre_eV": -2.33, "lower_mark_eV": -5.4, "upper_mark_eV": -1.1}, "Ag 4d": {"electrons_per_atom": 9.8, "centre_eV": -5.49, "lower_mark_eV": -7.2, "upper_mark_eV": -3.8}, "Zn 3d": {"electrons_per_atom": 10.0, "centre_eV": -7.49, "lower_mark_eV": -7.9, "upper_mark_eV": -6.4}}, "states_at_the_fermi_level_per_eV_per_atom": 0.32, "mean_states_per_eV_per_atom_in_ranges_from_the_fermi_level": {"−1.5 to 0 eV": 0.49, "−0.3 to 0 eV": 0.32, "0 to 0.3 eV": 0.3, "0 to 1.5 eV": 0.3}, "shares_at_the_fermi_level_percent": {"Ir 5d": 39, "Ag 4d": 6, "Zn 3d": 2, "the rest": 53}, "states_at_the_fermi_level_per_eV_per_atom_of_its_element": {"Ir 5d": 0.51, "Ag 4d": 0.075, "Zn 3d": 0.011}}, "structure": {"cell": {"a": 6.122}, "sites": [["Ir", "4a", 0, 0, 0], ["Ag", "4b", 0.5, 0.5, 0.5], ["Zn", "8c", 0.25, 0.25, 0.25]], "relaxed_in": "r²SCAN", "starting_structure": "a calculated one from the Alexandria database"}, "ground_state": {"method": "r²SCAN", "program": "our DFT code", "energy_above_hull_meV_per_atom": 93, "magnetic_order": "none"}, "notes_on_the_results": {"notes": ["Within 1.5 eV of the Fermi level the density of states, per eV and atom and averaged over about 0.1 eV, is highest (1.33) at the lower end of that range. Within 1.5 eV of the Fermi level it is lowest (0.23) at −0.80 eV.", "The rest of the states lies in shells that aren't named, such as most elements' outer s, or in no orbital, as between the atoms. At the Fermi level it is so large that the named shells are a poor description. Most metals' empty p shells aren't projected on, so their neighbours' counts and shares take in part of that weight."]}, "run_times": {"this_property": ["Our DFT code, r²SCAN single point with density of states (4 atoms, 10×10×10 k-mesh, 19×19×19 k-mesh for the density of states): 11 s on 4 vCPUs (Intel Xeon)."]}}